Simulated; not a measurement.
{"formula": "La2Rh3Al9", "space_group": "C2/c", "property": "orbital make-up of the electronic states", "method": {"name": "r²SCAN, with Löwdin's projections of the states", "program": "our DFT code", "known_error": "In our tests on 61 crystals, our DFT code and VASP agreed within 0.05 eV on a centre and 1 point on a share nine times in ten, but another choice of orbitals often changes a share by 10 to 60% of itself, and typically moves a centre by 0.1 eV, or by 0.3 for an early metal's d and 0.7 for a metal's p."}, "notes": ["Our DFT code projects the states on free atoms' orbitals, made orthogonal by Löwdin's method, and our own script averages over energy, so counts and shares are approximate.", "A shell's centre is the mean energy of the middle 80% of its filled states, over all its element's atoms, and its marks are the means around their 10% and 90% points. Its count includes its share of the bonds, so a formally empty shell has one too.", "Energies are from the Fermi level, and states are counted down to −12 eV, or −17 for La 5d and Al 3p. A shell may have gaps between its marks, so its centre is a mean and needn't be a level. Weight in a distant band can pull a mark far out, and the centre too.", "Densities of states are of both spins, and are converged to about 5%, except beside narrow peaks and in dips. Those at the Fermi level are averaged over about 0.1 eV, so beside a steep edge they take in its tail.", "The rest of the states lies in shells that aren't named, such as most elements' outer s, or in no orbital, as between the atoms. Most metals' empty p shells aren't projected on, so their neighbours' counts and shares take in part of that weight.", "The d shell of La is wide enough to take in part of the neighbours' states, so its weight in the filled states and at the Fermi level can be too high.", "The f shell of La is empty in the free atom, so its count is mixed in from other states, and its weight in the filled states and at the Fermi level depends much on the projection."], "values": {"filled_shells": {"La 5d": {"electrons_per_atom": 2.6, "centre_eV": -2.25, "lower_mark_eV": -5.7, "upper_mark_eV": -0.3}, "La 4f": {"electrons_per_atom": 0.2, "centre_eV": -1.69, "lower_mark_eV": -4.4, "upper_mark_eV": -0.2}, "Rh 4d": {"electrons_per_atom": 8.4, "centre_eV": -2.72, "lower_mark_eV": -4.4, "upper_mark_eV": -1.3}, "Al 3p": {"electrons_per_atom": 2.1, "centre_eV": -3.22, "lower_mark_eV": -8.0, "upper_mark_eV": -0.6}}, "states_at_the_fermi_level_per_eV_per_atom": 0.39, "mean_states_per_eV_per_atom_in_ranges_from_the_fermi_level": {"−1.5 to 0 eV": 0.58, "−0.3 to 0 eV": 0.47, "0 to 0.3 eV": 0.28, "0 to 1.5 eV": 0.21}, "shares_at_the_fermi_level_percent": {"Al 3p": 44, "La 5d": 27, "Rh 4d": 18, "La 4f": 2, "the rest": 9}, "states_at_the_fermi_level_per_eV_per_atom_of_its_element": {"La 5d": 0.72, "La 4f": 0.065, "Rh 4d": 0.33, "Al 3p": 0.27}}, "structure": {"cell": {"a": 13.334, "b": 7.621, "c": 10.653, "beta": 114.83}, "sites": [["La", "8f", 0.1687, 0.083, 0.2489], ["Rh", "4c", 0.25, 0.25, 0], ["Rh", "8f", 0.085, 0.2443, 0.5008], ["Al", "4e", 0, 0.3736, 0.25], ["Al", "8f", 0.0597, 0.0874, 0.9271], ["Al", "8f", 0.0965, 0.4163, 0.0429], ["Al", "8f", 0.1016, 0.3191, 0.7472], ["Al", "8f", 0.2236, 0.4185, 0.4316]], "relaxed_in": "r²SCAN", "starting_structure": "a calculated one from the Alexandria database"}, "ground_state": {"method": "r²SCAN", "program": "our DFT code", "energy_above_hull_meV_per_atom": 0, "magnetic_order": "none"}, "notes_on_the_results": {"notes": ["Within 1.5 eV of the Fermi level the density of states, per eV and atom and averaged over about 0.1 eV, is highest (0.68) at −1.30 eV. Within 1.5 eV of the Fermi level it is lowest (0.039) at +0.95 eV."]}, "run_times": {"this_property": ["Our DFT code, r²SCAN single point with density of states (28 atoms, 6×6×6 k-mesh, 11×11×11 k-mesh for the density of states): 5.1 min on 16 vCPUs (Intel Xeon)."]}}